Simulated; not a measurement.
{"formula": "InP", "space_group": "F-43m", "property": "a dopant's or impurity's charge states, levels and formation energy", "of": {"defect": "interstitial O"}, "series": ["Guests between the atoms in InP (F-43m)", "O between the atoms in different crystals"], "results": {"r²SCAN+rVV10": {"method": {"name": "r²SCAN+rVV10 supercell at one k-point, searched from several starting structures in PBEsol, corrected for its size, and set against HSE06's band edges, with the energies of the states that are stable or nearly so from a larger supercell of 128 atoms at four k-points", "program": "VASP 6.6.1 for the supercells and the alignment of the band edges, and our DFT code for the host's permittivities, gap in HSE06 and competing phases, with our own scripts for the search, the relaxations and the size correction", "known_error": "As it's run here, against 10 measured levels of interstitials (all in Si or Ge), this method was 0.08 eV off on average, or 7% of the gap (18% at worst), where guessing mid-gap is 27% off. Any that it didn't find in the gap (2) count as at its edge. That passed our mark. The tests of the method as it's run here weren't blind: the calculation, and our rules for which values count, were refined after results on those cases had been seen, though nothing was fitted to them. Formation energies were checked only for 8 interstitial 3d metals in Si, and were 0.43 eV (16%) from measured ones on average, and mostly too low.", "formation_energies": "They are VASP's, all raised by 0.09 eV, which is our DFT code's difference from it on single points at a charge of 0, each with its own elements. That is because VASP's PAW files here are lighter."}, "values": {"host_band_gap_in_HSE06_eV": 1.42, "stable_charges": [0], "further_charges_may_be_stable": true, "transition_levels": [], "formation_energy_with_fermi_level_at_valence_band_top_eV": {"0": 1.99}, "formation_energy_with_fermi_level_in_mid_gap_eV": 1.99, "growth_for_these_energies": {"favours_the_defect": "most", "chemical_potentials_from_elements_at_0_K_eV": {"O": -3.27}, "in_equilibrium_with": ["solid InPO₄ from the Materials Project"]}}, "bader_charges": {"method": "Bader's partition of r²SCAN+rVV10's density in our DFT code, on VASP's structures and spins, in units of e. They are usually much smaller than formal charges.", "by_the_cell's_charge": {"0": {"guest": -1.47, "nearest_neighbours": [{"element": "P", "count": 1, "mean_charge": 0.31, "in_the_perfect_crystal": -0.97}]}}}, "second_code": {"method": "Our DFT code repeated the stable states in r²SCAN+rVV10 as single points on VASP's structures and spins, with its own PAW files and its own energies of the elements. It then searched each for a lower electronic state, with the spin free and the atoms held. The structures, the band edges, any change in a larger supercell and any hydrogen-like estimate are taken from the first calculation, so those aren't checked.", "formation_energy_from_the_elements_in_mid_gap": {"VASP_eV": -1.37, "dft_eV": -1.28, "difference_as_percent": 6.6}, "search_by_charge": {"0": "It found no state more than 0.05 eV lower."}}}, "HSE06": {"method": {"name": "HSE06 supercell at one k-point, with the atoms relaxed from where r²SCAN+rVV10 left them after a search in PBEsol, and corrected for its size, with r²SCAN+rVV10's changes of energy in a larger supercell of 128 atoms at four k-points", "program": "Our DFT code, after the semilocal runs in VASP 6.6.1, with our own scripts for the search, the relaxations and the size correction", "known_error": "As it's run here, against 9 measured levels of interstitials (all in Si or Ge), this method was 0.13 eV off on average, or 12% of the gap (28% at worst), where guessing mid-gap is 26% off. Any that it didn't find in the gap (2) count as at its edge. That missed our pass mark, since it lacked over a fifth of the levels. It gave no value for 1 more. The tests of the method as it's run here weren't blind: the calculation, and our rules for which values count, were refined after results on those cases had been seen, though nothing was fitted to them."}, "values": {"host_band_gap_eV": 1.42, "stable_charges": [0], "further_charges_may_be_stable": true, "transition_levels": []}}, "DD-RSH-CAM": {"method": {"name": "DD-RSH-CAM supercell at one k-point, with the atoms relaxed from where r²SCAN+rVV10 left them after a search in PBEsol, and corrected for its size, with r²SCAN+rVV10's changes of energy in a larger supercell of 128 atoms at four k-points", "program": "Our DFT code, after the semilocal runs in VASP 6.6.1, with our own scripts for the search, the relaxations and the size correction", "known_error": "As it's run here, against 9 measured levels of interstitials (all in Si or Ge), this method was 0.23 eV off on average, or 20% of the gap (54% at worst), and mostly too high, where guessing mid-gap is 26% off. Any that it didn't find in the gap (2) count as at its edge. That missed our pass mark, since it lacked over a fifth of the levels. It gave no value for 1 more. The tests of the method as it's run here weren't blind: the calculation, and our rules for which values count, were refined after results on those cases had been seen, though nothing was fitted to them."}, "values": {"host_band_gap_eV": 1.45, "stable_charges": [0], "further_charges_may_be_stable": true, "transition_levels": []}}}, "formation_energy_from_the_elements_in_mid_gap": {"about": "The guest comes from its element at 0 K, and any atom that it replaces returns to its own, so no compound limits their chemical potentials. The Fermi level is in the middle of HSE06's gap, and each method has its own lowest charge there. The elements have r²SCAN's structures and magnetic orders in each method, but for weak moments and moves worth under 0.05 eV, and any change that r²SCAN found in a larger supercell is added in each. Unless it's noted otherwise, the r²SCAN and rev-vdW-DF2 values are VASP's, shifted by our DFT code's difference from it on single points in r²SCAN. The HSE06 value comes from the same code and supercells as its levels, with no dispersion forces. The rev-vdW-DF2 value comes from single points in VASP on r²SCAN's structures and spins, at each charge within 0.5 eV of the lowest in r²SCAN. HSE06's and rev-vdW-DF2's formation energies haven't been checked against measurements.", "r²SCAN+rVV10": {"program": "VASP, shifted towards our DFT code", "charge": 0, "energy_eV": -1.28}, "HSE06": {"program": "our DFT code", "charge": 0, "energy_eV": -1.0, "by_charge_with_fermi_level_at_valence_band_top_eV": {"0": -1.0}}, "rev-vdW-DF2": {"program": "VASP, shifted towards our DFT code", "charge": 0, "energy_eV": -1.24}, "agreement": {"on_the_sign": "they agree", "spread_eV": 0.28, "spread_as_percent_of_the_mean_size": 24}}, "explaining_quantities": {"about": "These are for the first supercell, and the charges that came out stable, except those whose energy is only an estimate. Each functional relaxes from the last one's structure, and stops once it's predicted to gain under 8 meV more (16 in r²SCAN, after its first step), so distances may be a few hundredths of an Å off its own minimum, or still the last one's. One k-point can split bonds that should be equal, by as much as 6% for a soft centre in a narrow gap, and so a splitting of that size doesn't show a real distortion. A guest's move off its site may be false too. Orbitals are Kohn–Sham ones at the supercell's one k-point, which misses the band edges, and count from that functional's own valence-band top with no correction for the cell's charge, so they aren't transition levels. The nearest atoms needn't all be bonded.", "host_band_edges_on_r²SCAN+rVV10's_structure_with_the_mean_potentials_aligned": {"r²SCAN+rVV10": {"valence_band_top_eV": 0.0, "conduction_band_bottom_eV": 1.07}, "HSE06": {"valence_band_top_eV": -0.24, "conduction_band_bottom_eV": 1.18}}, "host_static_permittivity_in_r²SCAN_principal_values": [12.5, 12.5, 12.5], "r²SCAN+rVV10": {"moments_and_shares": "within VASP's atomic spheres", "by_charge": {"0": {"nearest_atoms_Å": {"P": [1.6, 2.99], "In": [2.07, 3.03]}, "largest_move_of_a_host_atom_Å": 0.55, "the_cell's_moment_μB": 0, "highest_filled_orbital": {"eV": -0.13, "percent_on_the_guest": 2}, "lowest_empty_orbital": {"eV": 2.11, "percent_on_the_guest": 0}}}}, "HSE06": {"moments_and_shares": "Hirshfeld's and Voronoi's, in our DFT code", "by_charge": {"0": {"nearest_atoms_Å": {"P": [1.59, 3.04], "In": [2.03, 3.01]}, "largest_move_of_a_host_atom_Å": 0.51, "the_cell's_moment_μB": 0, "highest_filled_orbital": {"eV": -0.18, "percent_on_the_guest": 2}, "lowest_empty_orbital": {"eV": 2.56, "percent_on_the_guest": 0}}}}, "DD-RSH-CAM": {"moments_and_shares": "Hirshfeld's and Voronoi's, in our DFT code", "by_charge": {"0": {"nearest_atoms_Å": {"P": [1.57, 3.04], "In": [2.01, 3.01]}, "largest_move_of_a_host_atom_Å": 0.49, "the_cell's_moment_μB": 0, "highest_filled_orbital": {"eV": -0.19, "percent_on_the_guest": 1}, "lowest_empty_orbital": {"eV": 2.64, "percent_on_the_guest": 0}}}}}, "structure": {"host": {"relaxed_in": "r²SCAN+rVV10", "relaxed_by": "our DFT code", "cell": {"a": 5.886}, "sites": [["In", "4a", 0, 0, 0], ["P", "4c", 0.25, 0.25, 0.25]], "starting_structure": "a measured one from the Crystallography Open Database"}, "defect_in_r²SCAN+rVV10": {"supercell_vectors_Å": [[-8.829, 0.0, 8.829], [0.0, 8.829, 8.829], [-8.829, 8.829, 0.0]], "the_16_nearest_atoms_from_the_guest_by_charge_Å": {"0": [["P", 1.21, -0.3, -1.0], ["In", -0.66, 1.74, 0.92], ["P", -1.97, 0.05, 2.25], ["In", -0.26, -1.63, -2.54], ["In", 2.75, -1.56, 0.55], ["P", -1.75, -2.92, -0.91], ["In", -3.19, -1.42, 0.57], ["P", -1.82, 2.98, -0.91], ["In", 2.5, 1.52, -2.25], ["P", 1.16, -2.9, 2.03], ["P", 1.2, 2.93, 2.06], ["In", -0.31, -1.42, 3.49], ["P", -1.75, -0.04, -3.84], ["In", -3.22, 1.43, -2.36], ["In", -0.3, -4.39, 0.57], ["P", 4.12, -0.04, 2.05]]}}}, "notes": {"on all the methods": ["Charges from 0 to −2 were calculated, in a supercell of 54 atoms whose images lie 12.5 Å apart. There, at one mean-value k-point, away from Γ, VASP relaxed 37 defect structures with PBEsol, and then, with r²SCAN+rVV10, the best at each charge that the defect held. A relaxation stops, often at its first step in the second functional, once it is predicted to gain under 4 meV more in the first or 8 meV in the second (16 after its first step), and that gain is counted. One that runs out of steps may have up to 50 meV left. The size correction (after Kumagai and Oba) uses a static permittivity of 12.5. Of the structures in PBEsol, 24 began from random places, at charges of 0 and −2, and one of these came to no usable end. Where PBEsol left other forms near the best there, the lowest few were relaxed in r²SCAN+rVV10 too. Last, two in PBEsol began from the best structure of a nearby charge. That stage found no clearly lower state that is counted. Since the first supercell's size can decide between close structures, two more of them, at a charge of 0, were relaxed in r²SCAN+rVV10 in a larger one too. No clearly lower state came of that.", "No run was made at a positive charge, since the search stops where PBEsol shows no level of the defect's own for more holes, so such a state isn't ruled out.", "Only its likeliest places and some random ones were calculated, so a lower one may have been missed.", "A guest that takes a host atom's site, and leaves that atom between the others, can count as this defect too, but the search often misses such forms. The values aren't compared with those of the two as separate defects, which may cost less.", "Only the nearest neighbours are listed, so longer bonds may be left out.", "Every value leaves out spin–orbit coupling, which in r²SCAN+rVV10 narrows the host's gap by 0.03 eV (3%).", "The host was relaxed with its symmetry kept. On a coarser k-mesh that both codes took, VASP's gap with the supercell's PAW files differs from our DFT code's in HSE06 by −0.004 eV (−0.2%), and in DD-RSH-CAM by −0.016 eV (−1.1%).", "DD-RSH-CAM's share of exact exchange comes from the electronic permittivity in r²SCAN, and wasn't made self-consistent. Fitted to the screening in the random-phase approximation on r²SCAN's bands, its inverse range is 1.20 Å⁻¹.", "The search can still miss a lower structure. In 91 settled defects of a random sample, twelve further random starting structures at each charge that they held lowered the least energy at some Fermi level by over 0.1 eV in 11, in r²SCAN's first supercell. The median of those falls was 0.4 eV (17% of the gap), and the largest 1.9 eV. Counting unstable charges too, 27 of 424 states fell by over 0.1 eV. This record's values include no such further random structures.", "To scale any error here, 0.1 eV is 7.1% of this crystal's gap in HSE06. The tests and other runs of ours that the methods' notes cite mostly used earlier builds of the programs."], "on r²SCAN+rVV10": ["Aligned by the mean electrostatic potential, HSE06's valence-band top lies 0.24 eV below r²SCAN+rVV10's, and its conduction-band bottom 0.11 eV above r²SCAN+rVV10's, whose gap is 1.07 eV with the supercell's settings. Unless it is said below, a deep level stays put while those edges move, so its depth changes by that edge's shift.", "With r²SCAN+rVV10, VASP also relaxed the states that are stable or nearly so in a larger supercell, of 128 atoms whose images lie 16.6 Å apart, and corrected them likewise. That changed their energies by +0.25 eV at 0. In that cell they and the perfect crystal were last relaxed with four k-points in place of one, which by itself changed their energies by up to 0.11 eV. The results include those changes, while the structures are the first cell's. Any other charge takes the change of the nearest one that was repeated. Counting from the valence-band top, the first cell alone gave no level in the gap. A still larger cell might move the formation energy by up to as much again, either way.", "The defect is neutral at every Fermi level, with no level in the gap. No negative state was found to be stable in the gap (though the crossing (0/−2) lies only 0.25 eV inside the conduction band).", "At a charge of 0, it has 1 P at 1.60 Å.", "At a charge of −2 it or the atoms near it can rearrange, but the best such structure that was found misses being stable by 0.49 eV where it comes nearest: it has 4 In at 2.24 Å.", "From its element at 0 K, whatever else that would form, it costs 3.27 eV less.", "O₂ is taken as no richer than at 1000 K and 1 bar, and all else is at 0 K.", "The chemical potentials rest on energies at 0 K in r²SCAN+rVV10, by our DFT code, of the elements, the host and any competing phases, each relaxed within its symmetry and searched for lower magnetic states in small cells. Those phases were picked from lists of known and predicted crystals by earlier calculations and learned potentials' estimates, so one may have been missed. Unmeasured cells that seem to be only the host with a little of the guest weren't counted."], "on HSE06": ["Our DFT code then relaxed the perfect cell and two of the defect's structures in HSE06, on the same lattice but without dispersion forces. The perfect cell's atoms hardly moved. The valence-band top is the perfect cell's highest level, moved by HSE06's step from its k-point to the true top, and the gap of 1.4 eV is HSE06's by our DFT code.", "At each structure's end our DFT code searched for a lower electronic state, with the net spin free. The atoms were held in that search, so it can miss a state that is lower only once they have moved. For the states that count it found none more than 0.03 eV lower.", "With r²SCAN+rVV10, VASP also relaxed the states that are stable or nearly so in a larger supercell, of 128 atoms whose images lie 16.6 Å apart, and corrected them likewise. That changed their energies by +0.25 eV at 0. In that cell they and the perfect crystal were last relaxed with four k-points in place of one, which by itself changed their energies by up to 0.11 eV. HSE06 wasn't run in that cell, and its energies at those charges are given the same changes. Any other charge takes the change of the nearest one that was repeated.", "The defect is neutral at every Fermi level, with no level found in the gap. No positive state was found to be stable in the gap. No negative state was found to be stable in the gap (though the crossing (0/−2) lies only 0.39 eV inside the conduction band).", "Counting from the valence-band top, the study from r²SCAN+rVV10's energies, in the same gap, has no level in the gap.", "At a charge of 0, it has 1 P at 1.59 Å.", "At a charge of −2 it can rearrange, but the best such structure that was found misses being stable by 0.78 eV where it comes nearest: it has 4 In at 2.23 Å.", "The defect's own relaxation in HSE06 gained 0.03 eV at 0 and 0.01 eV at −2."], "on DD-RSH-CAM": ["Our DFT code then relaxed the perfect cell and two of the defect's structures in DD-RSH-CAM, on the same lattice but without dispersion forces. The perfect cell's atoms hardly moved. The valence-band top is the perfect cell's highest level, moved by DD-RSH-CAM's step from its k-point to the true top, and the gap of 1.5 eV is DD-RSH-CAM's by our DFT code. DD-RSH-CAM's share of exact exchange falls from 100% at short range to 10% at long range, which is the inverse of the crystal's electronic permittivity, and is half way between at 0.4 Å.", "At each structure's end our DFT code searched for a lower electronic state, with the net spin free. The atoms were held in that search, so it can miss a state that is lower only once they have moved. For the states that count it found none more than 0.03 eV lower.", "With r²SCAN+rVV10, VASP also relaxed the states that are stable or nearly so in a larger supercell, of 128 atoms whose images lie 16.6 Å apart, and corrected them likewise. That changed their energies by +0.25 eV at 0. In that cell they and the perfect crystal were last relaxed with four k-points in place of one, which by itself changed their energies by up to 0.11 eV. DD-RSH-CAM wasn't run in that cell, and its energies at those charges are given the same changes. Any other charge takes the change of the nearest one that was repeated.", "The defect is neutral at every Fermi level, with no level found in the gap. No positive state was found to be stable in the gap. No negative state was found to be stable in the gap (though the crossing (0/−2) lies only 0.42 eV inside the conduction band).", "Counting from the valence-band top, the study from r²SCAN+rVV10's energies, in HSE06's gap of 1.4 eV, has no level in the gap.", "At a charge of 0, it has 1 P at 1.57 Å.", "The defect's own relaxation in DD-RSH-CAM gained 0.05 eV at 0 and 0.03 eV at −2."]}, "run_times": ["HSE06 single point, with a search for lower states, in our DFT code (54 atoms): 12 s on one H200.", "HSE06 relaxation, with a search for lower states, in our DFT code, 3 runs (54 to 55 atoms): 10 to 15 s each on one H200.", "HSE06 band edges of the host in our DFT code (2 atoms): 9 s on 16 vCPUs (Intel Xeon).", "DD-RSH-CAM single point, with a search for lower states, in our DFT code (54 atoms): 23 s on one H200.", "DD-RSH-CAM relaxation, with a search for lower states, in our DFT code, 3 runs (54 to 55 atoms): 11 to 30 s each on one H200.", "DD-RSH-CAM band edges of the host in our DFT code (2 atoms): 11 s on 16 vCPUs (AMD EPYC).", "HSE06 single point of a reference in our DFT code (2 atoms): 10 s on 8 vCPUs (AMD EPYC).", "r²SCAN+rVV10 single point, with a search for lower states, in our DFT code, 2 runs (54 to 55 atoms): 56 to 79 s each on 8 vCPUs (AMD EPYC, Intel Xeon).", "r²SCAN+rVV10 single point of a reference in our DFT code (2 atoms): 19 s on 8 vCPUs (AMD EPYC)."]}